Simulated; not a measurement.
{"formula": "Cu2HgSiS4", "space_group": "Pmn2_1", "property": "point defect", "of": {"defect": "Hg vacancy"}, "method": {"name": "r²SCAN supercell at one k-point, searched from several starting structures in PBEsol, corrected for its size, and set against HSE06's band edges", "program": "VASP 6.6.1, with our DFT code for the band edges and the permittivity, and pydefect 0.10.1 for the correction", "known_error": "This sort of defect wasn't checked systematically, but donors' levels deeper than 0.1 eV were 0.4 eV from measured ones on average, and anion vacancies' 0.6 eV; formation energies were 0.5 eV off for Schottky and Frenkel pairs, nearly all in halides, and a like calculation of neutral oxygen vacancies was 0.8 eV off."}, "notes": ["Charges from +2 to −2 were calculated, in a supercell of 64 atoms whose images lie 11.8 Å apart. There, at one mean-value k-point, away from Γ, VASP relaxed 27 defect structures with PBEsol, and then, with r²SCAN, the best at each charge that the defect held. A relaxation stops, often at its first step in the second functional, once it is predicted to gain under 4 meV more in the first or 8 meV in the second, and that gain is counted. One that runs out of steps may have up to 50 meV left. The size correction (after Kumagai and Oba) uses a static permittivity of 10.2 to 15.0 by axis.", "At a charge of 0 or above, the vacancy's holes can bond the anions around it in many ways. So further starting structures brought those anions together, or moved one towards the empty site. The most promising new structures, if any, were also relaxed in r²SCAN, and count where it finds them clearly lower. A still lower one isn't ruled out.", "The remaining notes are on the crystal's structure and ground state.", "r²SCAN puts Cu's and Ag's filled d levels too high, so such a compound's gap is typically 0.6 to 1.1 eV too narrow, and can close."], "caution": "Some of these results are doubtful; see the notes after them.", "structure": {"cell": {"a": 7.609, "b": 6.447, "c": 6.266}, "sites": [["Cu", "4b", 0.2489, 0.1734, 0], ["Hg", "2a", 0, 0.3478, 0.4948], ["Si", "2a", 0, 0.6813, 0.0055], ["S", "2a", 0, 0.3576, 0.0893], ["S", "2a", 0, 0.7116, 0.6647], ["S", "4b", 0.2228, 0.8407, 0.1362]], "relaxed_in": "r²SCAN", "starting_structure": "a calculated one from the Materials Project"}, "values": {"host_band_gap_eV": 1.64, "stable_charges": [-1, -2], "further_charges_may_be_stable": true, "transition_levels": [{"charges": "-1/-2", "above_valence_band_eV": null, "below_conduction_band_eV": null}], "formation_energy_with_fermi_level_at_valence_band_top_eV": {"-1": null, "-2": 2.46}, "formation_energy_with_fermi_level_in_mid_gap_eV": 0.82, "growth_for_these_energies": {"favours_the_defect": "most", "chemical_potentials_from_elements_at_0_K_eV": {"Hg": -0.04}, "in_equilibrium_with": ["solid HgS from the Materials Project", "solid SiS₂ from the Materials Project", "solid Cu₃SiS₄ from Alexandria"]}, "opposite_growth": {"chemical_potentials_from_elements_at_0_K_eV": {"Hg": 0.0}, "in_equilibrium_with": ["elemental Hg"], "adds_to_formation_energy_eV": 0.04}}, "ground_state": {"method": "r²SCAN", "program": "our DFT code", "energy_above_hull_meV_per_atom": 0, "magnetic_order": "none"}, "notes_on_the_results": {"notes": ["Aligned by the mean electrostatic potential, HSE06's valence-band top lies 0.72 eV below r²SCAN's, and its conduction-band bottom 0.17 eV above r²SCAN's, whose gap is 0.75 eV with the supercell's settings. These values leave out spin–orbit coupling, which hardly changes the ground state's gap. Unless it is said below, a deep level stays put while those edges move, so its depth changes by that edge's shift.", "The level (−1/−2) isn't settled: at a charge of −1, no state was found that holds its hole, but with a calculated band mass of 0.73 free-electron masses that would be bound too tightly for a hydrogen-like model. It isn't known whether the defect can turn positive.", "At a charge of −2, its 4 nearest S (at first 2.54 to 2.59 Å away) move about 0.15 Å inwards.", "At a charge of 0 it or the atoms near it can rearrange, but the best such structure that was found misses being stable by 0.30 eV where it comes nearest: its 4 nearest S (at first 2.54 to 2.59 Å away) move by 0.1 to 0.6 Å inwards, and two S have formed a bond of 2.35 Å.", "These further numbers aren't settled. By r²SCAN's own states, at +2, +1, 0 and −2, (0/−2) lies 0.01 eV above the valence-band top. With a calculated band mass of 0.73 free-electron masses, a hydrogen-like model would bind the hole at a charge of −1 by roughly 0.26 eV, though it doesn't hold for so tight an orbit.", "With the Fermi level at the conduction-band bottom, Cu on Hg's site and a distant vacancy of Cu together cost 0.6 eV less, so there this vacancy may turn into such a pair. Whether a charge more positive than −1 is stable isn't known, since that turns on an energy that this method can't give.", "These numbers aren't settled, and are only for information. With the Fermi level at the valence-band top, the formation energy came out at 3.05 eV at a charge of +2, 3.60 eV at +1, 2.14 eV or less at 0 and 2.21 eV or less at −1. A bound isn't a run's energy, but that of the next charge with a weakly bound carrier added.", "With the Fermi level less than 0.41 eV below the conduction-band bottom its energy is below zero, so it would form until it had pushed the Fermi level back."]}, "run_times": {"this_property": ["Our DFT code, r²SCAN single point (16 atoms, 36 k-points): 13 s on 4 vCPUs (AMD EPYC).", "Our DFT code, HSE06 single point with band energies (16 atoms, 54 k-points, bands at 2 k-points): 2.4 min on 16 vCPUs (AMD EPYC).", "Our DFT code, r²SCAN single point with band energies (16 atoms, 64 k-points, bands at 4 k-points): 13 s on 4 vCPUs (AMD EPYC).", "Our DFT code, r²SCAN DFPT Γ-point phonons, permittivity and Born charges with their ground state (16 atoms, 120 k-points, 504-point k-mesh for the density and further k-points of its own for the field's response): 3.1 min on 16 vCPUs (AMD EPYC).", "pydefect, finite-size charge corrections, 19 runs: 2 to 3 s each on 4 vCPUs, summing to 42 s.", "Its runs, timed or not, include those on the perfect crystal, and any on an element, but not those behind its hull of competing phases."]}}